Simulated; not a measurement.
{"series": "A free film of a compound in the phase non-polar orthorhombic (Pbcn) with (011) faces, 8 layers of cations thick, at its crystal's own lattice, with 3 × (H2O taken up) on each face of the cell", "what_changes": "the compound", "about": "These values are gathered from the members' own records, and the series may have further members that aren't given here. A pair of members is compared in the methods that have both. The methods disagree on it if two put it in opposite orders, each by more than any stated margin, and it's otherwise too close to tell if one is within that margin. Signs are counted likewise. A percentage is null where the mean size is within the margin. Agreement between methods doesn't show that they're right.", "quantities": [{"quantity": "the mean surface energy of its two faces, against free H2O at 0 K, in J/m²", "methods_and_checks": ["Single points, in VASP unless another code is named, on r²SCAN+rVV10 structures that the learned potential PET-MAD searched, at 0 K with static nuclei. One-shot HSE06 is HSE06's energy and levels on r²SCAN+rVV10's orbitals, without self-consistency. r²SCAN+rVV10's adsorption energies of water, with no vibrations, against 10 heats measured on oxides' powders: 39% off on average (our mark is 25%), and 10 are too large in size; the changes between them are 59% off (mark 50%), and 26 of 33 go the right way. This missed our marks. r²SCAN+rVV10's adsorption energies of water and ammonia, with no vibrations, against 6 from thermal desorption off single faces of TiO2 and MgO: 24% off on average (our mark is 25%), and 5 are too large in size; the changes between them are 40% off (mark 50%), and 6 of 6 go the right way. This met our marks. r²SCAN+rVV10's surface energies with water, against 7 measured on powders: 62% off on average (our mark is 25%), and 0 are too large in size; the changes between them are 92% off (mark 50%), and 13 of 17 go the right way. This missed our marks. A search with twice the effort, from another seed, found a lower form, by over 0.02 J/m², in 3 of 34 films with an ending or moved ions that keep their phase. The largest gain was 0.09 J/m², or 8% of their mean surface energy. The records give the forms so found, but a film with no such start may have missed as much."], "members": [{"member": "HfO2", "note": "The bare film that its change counts from lies on another cut of the crystal, so that change includes rearranging the film from one cut to the other.", "r²SCAN+rVV10": -0.173, "r²SCAN": -0.211, "PBEsol": -0.282, "LDA": -0.576, "one-shot HSE06": -0.101}, {"member": "ZrO2", "note": "A film that we count as having left this phase is 0.06 J/m² lower in r²SCAN+rVV10. ZrO2's free Pbcn crystal isn't quite a minimum in r²SCAN+rVV10. The bare film that its change counts from lies on another cut of the crystal, so that change includes rearranging the film from one cut to the other. The bare film that its change counts from is only metastable, 0.10 J/m² over one that has left the phase, in r²SCAN+rVV10.", "r²SCAN+rVV10": -0.14, "r²SCAN": -0.178, "PBEsol": -0.205, "LDA": -0.452, "one-shot HSE06": -0.052}, {"member": "Hf0.5Zr0.5O2", "note": "The bare film that its change counts from lies on another cut of the crystal, so that change includes rearranging the film from one cut to the other.", "r²SCAN+rVV10": -0.158, "r²SCAN": -0.197, "PBEsol": -0.26, "LDA": -0.54, "one-shot HSE06": -0.089}], "agreement": {"margin": 0.02, "all methods": {"on_each_member's_sign": {"agree": 3, "disagree": 0}, "on_each_pair's_order": {"agree": 1, "disagree": 0, "too_close_to_tell": 2}}, "r²SCAN against r²SCAN+rVV10": {"on_each_member's_sign": {"agree": 3, "disagree": 0}, "on_each_pair's_order": {"agree": 1, "disagree": 0, "too_close_to_tell": 2}, "mean_difference": -0.0383, "mean_absolute_difference_as_percent_of_the_mean_size": 24.4, "mean_absolute_difference_in_changes_between_members_as_percent_of_their_mean_size": 3.0}, "PBEsol against r²SCAN+rVV10": {"on_each_member's_sign": {"agree": 3, "disagree": 0}, "on_each_pair's_order": {"agree": 1, "disagree": 0, "too_close_to_tell": 2}, "mean_difference": -0.092, "mean_absolute_difference_as_percent_of_the_mean_size": 58.6, "mean_absolute_difference_in_changes_between_members_as_percent_of_their_mean_size": 133.3}, "LDA against r²SCAN+rVV10": {"on_each_member's_sign": {"agree": 3, "disagree": 0}, "on_each_pair's_order": {"agree": 1, "disagree": 0, "too_close_to_tell": 2}, "mean_difference": -0.366, "mean_absolute_difference_as_percent_of_the_mean_size": 232.9, "mean_absolute_difference_in_changes_between_members_as_percent_of_their_mean_size": 275.8}, "one-shot HSE06 against r²SCAN+rVV10": {"on_each_member's_sign": {"agree": 3, "disagree": 0}, "on_each_pair's_order": {"agree": 1, "disagree": 0, "too_close_to_tell": 2}, "mean_difference": 0.0763, "mean_absolute_difference_as_percent_of_the_mean_size": 48.6, "mean_absolute_difference_in_changes_between_members_as_percent_of_their_mean_size": 57.6}}}, {"quantity": "the film's energy over the compound's usual crystal, against free H2O at 0 K, in meV per cation", "methods_and_checks": ["Single points, in VASP unless another code is named, on r²SCAN+rVV10 structures that the learned potential PET-MAD searched, at 0 K with static nuclei. One-shot HSE06 is HSE06's energy and levels on r²SCAN+rVV10's orbitals, without self-consistency. r²SCAN+rVV10's adsorption energies of water, with no vibrations, against 10 heats measured on oxides' powders: 39% off on average (our mark is 25%), and 10 are too large in size; the changes between them are 59% off (mark 50%), and 26 of 33 go the right way. This missed our marks. r²SCAN+rVV10's adsorption energies of water and ammonia, with no vibrations, against 6 from thermal desorption off single faces of TiO2 and MgO: 24% off on average (our mark is 25%), and 5 are too large in size; the changes between them are 40% off (mark 50%), and 6 of 6 go the right way. This met our marks. r²SCAN+rVV10's surface energies with water, against 7 measured on powders: 62% off on average (our mark is 25%), and 0 are too large in size; the changes between them are 92% off (mark 50%), and 13 of 17 go the right way. This missed our marks. A search with twice the effort, from another seed, found a lower form, by over 0.02 J/m², in 3 of 34 films with an ending or moved ions that keep their phase. The largest gain was 0.09 J/m², or 8% of their mean surface energy. The records give the forms so found, but a film with no such start may have missed as much."], "members": [{"member": "HfO2", "note": "The bare film that its change counts from lies on another cut of the crystal, so that change includes rearranging the film from one cut to the other.", "r²SCAN+rVV10": 69.3, "r²SCAN": 30.3, "PBEsol": 49.7, "LDA": 14.9, "one-shot HSE06": 35.6}, {"member": "ZrO2", "note": "A film that we count as having left this phase is 0.06 J/m² lower in r²SCAN+rVV10. ZrO2's free Pbcn crystal isn't quite a minimum in r²SCAN+rVV10. The bare film that its change counts from lies on another cut of the crystal, so that change includes rearranging the film from one cut to the other. The bare film that its change counts from is only metastable, 0.10 J/m² over one that has left the phase, in r²SCAN+rVV10.", "r²SCAN+rVV10": 100.5, "r²SCAN": 72.7, "PBEsol": 98.1, "LDA": 62.8, "one-shot HSE06": 92.8}, {"member": "Hf0.5Zr0.5O2", "note": "The bare film that its change counts from lies on another cut of the crystal, so that change includes rearranging the film from one cut to the other.", "r²SCAN+rVV10": 84.8, "r²SCAN": 48.8, "PBEsol": 68.6, "LDA": 33.4, "one-shot HSE06": 55.5}], "agreement": {"margin": 3.0, "all methods": {"on_each_member's_sign": {"agree": 3, "disagree": 0}, "on_each_pair's_order": {"agree": 3, "disagree": 0}}, "r²SCAN against r²SCAN+rVV10": {"on_each_member's_sign": {"agree": 3, "disagree": 0}, "on_each_pair's_order": {"agree": 3, "disagree": 0}, "mean_difference": -34.3, "mean_absolute_difference_as_percent_of_the_mean_size": 40.4, "mean_absolute_difference_in_changes_between_members_as_percent_of_their_mean_size": 35.9}, "PBEsol against r²SCAN+rVV10": {"on_each_member's_sign": {"agree": 3, "disagree": 0}, "on_each_pair's_order": {"agree": 3, "disagree": 0}, "mean_difference": -12.7, "mean_absolute_difference_as_percent_of_the_mean_size": 15.0, "mean_absolute_difference_in_changes_between_members_as_percent_of_their_mean_size": 55.1}, "LDA against r²SCAN+rVV10": {"on_each_member's_sign": {"agree": 3, "disagree": 0}, "on_each_pair's_order": {"agree": 3, "disagree": 0}, "mean_difference": -47.8, "mean_absolute_difference_as_percent_of_the_mean_size": 56.4, "mean_absolute_difference_in_changes_between_members_as_percent_of_their_mean_size": 53.5}, "one-shot HSE06 against r²SCAN+rVV10": {"on_each_member's_sign": {"agree": 3, "disagree": 0}, "on_each_pair's_order": {"agree": 3, "disagree": 0}, "mean_difference": -23.6, "mean_absolute_difference_as_percent_of_the_mean_size": 27.8, "mean_absolute_difference_in_changes_between_members_as_percent_of_their_mean_size": 83.3}}}, {"quantity": "the film's gap, in eV", "methods_and_checks": ["Single points, in VASP unless another code is named, on r²SCAN+rVV10 structures that the learned potential PET-MAD searched, at 0 K with static nuclei. One-shot HSE06 is HSE06's energy and levels on r²SCAN+rVV10's orbitals, without self-consistency. The crystals' ionisation energies in HSE06, one-shot or self-consistent, against 9 from photoemission on oxides and GaN: 7% off on average (our mark is 10%), and 3 are too large in size; the changes between them are 71% off (mark 50%), and 24 of 27 go the right way. This missed our marks. A search with twice the effort, from another seed, found a lower form, by over 0.02 J/m², in 3 of 34 films with an ending or moved ions that keep their phase. The largest gain was 0.09 J/m², or 8% of their mean surface energy. The records give the forms so found, but a film with no such start may have missed as much. With hydrogen on the faces, the levels depend on which of several nearly tied arrangements is lowest. In 33 of our first 94 watered films with several forms, those within 0.1 eV of each other differed by over 0.5 eV in the vacuum's step, and by up to 1.9 eV, or 30% of an ionisation energy. One-shot gaps are wider than self-consistent ones by 10% in TiO2, 32% in CeO2, and within 5% of them in our other compounds that had both."], "members": [{"member": "HfO2", "note": "The bare film that its change counts from lies on another cut of the crystal, so that change includes rearranging the film from one cut to the other.", "r²SCAN+rVV10": 5.36, "one-shot HSE06": 6.6}, {"member": "ZrO2", "note": "A film that we count as having left this phase is 0.06 J/m² lower in r²SCAN+rVV10. ZrO2's free Pbcn crystal isn't quite a minimum in r²SCAN+rVV10. The bare film that its change counts from lies on another cut of the crystal, so that change includes rearranging the film from one cut to the other. The bare film that its change counts from is only metastable, 0.10 J/m² over one that has left the phase, in r²SCAN+rVV10.", "r²SCAN+rVV10": 4.71, "one-shot HSE06": 5.96}, {"member": "Hf0.5Zr0.5O2", "note": "The bare film that its change counts from lies on another cut of the crystal, so that change includes rearranging the film from one cut to the other.", "r²SCAN+rVV10": 4.83, "one-shot HSE06": 6.09}], "agreement": {"margin": 0.05, "one-shot HSE06 against r²SCAN+rVV10": {"on_each_member's_sign": {"agree": 3, "disagree": 0}, "on_each_pair's_order": {"agree": 3, "disagree": 0}, "mean_difference": 1.25, "mean_absolute_difference_as_percent_of_the_mean_size": 25.2, "mean_absolute_difference_in_changes_between_members_as_percent_of_their_mean_size": 3.1}}}, {"quantity": "the crystal's ionisation energy through the film's faces, as their mean, in eV", "methods_and_checks": ["Single points, in VASP unless another code is named, on r²SCAN+rVV10 structures that the learned potential PET-MAD searched, at 0 K with static nuclei. One-shot HSE06 is HSE06's energy and levels on r²SCAN+rVV10's orbitals, without self-consistency. The crystals' ionisation energies in HSE06, one-shot or self-consistent, against 9 from photoemission on oxides and GaN: 7% off on average (our mark is 10%), and 3 are too large in size; the changes between them are 71% off (mark 50%), and 24 of 27 go the right way. This missed our marks. A search with twice the effort, from another seed, found a lower form, by over 0.02 J/m², in 3 of 34 films with an ending or moved ions that keep their phase. The largest gain was 0.09 J/m², or 8% of their mean surface energy. The records give the forms so found, but a film with no such start may have missed as much. With hydrogen on the faces, the levels depend on which of several nearly tied arrangements is lowest. In 33 of our first 94 watered films with several forms, those within 0.1 eV of each other differed by over 0.5 eV in the vacuum's step, and by up to 1.9 eV, or 30% of an ionisation energy. One-shot gaps are wider than self-consistent ones by 10% in TiO2, 32% in CeO2, and within 5% of them in our other compounds that had both."], "members": [{"member": "HfO2", "note": "The bare film that its change counts from lies on another cut of the crystal, so that change includes rearranging the film from one cut to the other.", "r²SCAN+rVV10": 7.42, "one-shot HSE06": 8.16}, {"member": "ZrO2", "note": "A film that we count as having left this phase is 0.06 J/m² lower in r²SCAN+rVV10. ZrO2's free Pbcn crystal isn't quite a minimum in r²SCAN+rVV10. The bare film that its change counts from lies on another cut of the crystal, so that change includes rearranging the film from one cut to the other. The bare film that its change counts from is only metastable, 0.10 J/m² over one that has left the phase, in r²SCAN+rVV10.", "r²SCAN+rVV10": 6.62, "one-shot HSE06": 7.37}, {"member": "Hf0.5Zr0.5O2", "note": "The bare film that its change counts from lies on another cut of the crystal, so that change includes rearranging the film from one cut to the other.", "r²SCAN+rVV10": 7.42, "one-shot HSE06": 8.18}], "agreement": {"margin": 0.05, "one-shot HSE06 against r²SCAN+rVV10": {"on_each_member's_sign": {"agree": 3, "disagree": 0}, "on_each_pair's_order": {"agree": 2, "disagree": 0, "too_close_to_tell": 1}, "mean_difference": 0.75, "mean_absolute_difference_as_percent_of_the_mean_size": 10.5, "mean_absolute_difference_in_changes_between_members_as_percent_of_their_mean_size": 2.5}}}, {"quantity": "the energy of the change from the bare film, against free H2O at 0 K, in eV for each (H2O taken up)", "methods_and_checks": ["Single points, in VASP unless another code is named, on r²SCAN+rVV10 structures that the learned potential PET-MAD searched, at 0 K with static nuclei. One-shot HSE06 is HSE06's energy and levels on r²SCAN+rVV10's orbitals, without self-consistency. r²SCAN+rVV10's adsorption energies of water, with no vibrations, against 10 heats measured on oxides' powders: 39% off on average (our mark is 25%), and 10 are too large in size; the changes between them are 59% off (mark 50%), and 26 of 33 go the right way. This missed our marks. r²SCAN+rVV10's adsorption energies of water and ammonia, with no vibrations, against 6 from thermal desorption off single faces of TiO2 and MgO: 24% off on average (our mark is 25%), and 5 are too large in size; the changes between them are 40% off (mark 50%), and 6 of 6 go the right way. This met our marks. r²SCAN+rVV10's surface energies with water, against 7 measured on powders: 62% off on average (our mark is 25%), and 0 are too large in size; the changes between them are 92% off (mark 50%), and 13 of 17 go the right way. This missed our marks. A search with twice the effort, from another seed, found a lower form, by over 0.02 J/m², in 3 of 34 films with an ending or moved ions that keep their phase. The largest gain was 0.09 J/m², or 8% of their mean surface energy. The records give the forms so found, but a film with no such start may have missed as much."], "members": [{"member": "HfO2", "note": "The bare film that its change counts from lies on another cut of the crystal, so that change includes rearranging the film from one cut to the other.", "r²SCAN+rVV10": -1.769, "r²SCAN": -1.629, "PBEsol": -1.56, "LDA": -1.935, "one-shot HSE06": -1.428}, {"member": "ZrO2", "note": "A film that we count as having left this phase is 0.06 J/m² lower in r²SCAN+rVV10. ZrO2's free Pbcn crystal isn't quite a minimum in r²SCAN+rVV10. The bare film that its change counts from lies on another cut of the crystal, so that change includes rearranging the film from one cut to the other. The bare film that its change counts from is only metastable, 0.10 J/m² over one that has left the phase, in r²SCAN+rVV10.", "r²SCAN+rVV10": -1.615, "r²SCAN": -1.506, "PBEsol": -1.376, "LDA": -1.67, "one-shot HSE06": -1.345}, {"member": "Hf0.5Zr0.5O2", "note": "The bare film that its change counts from lies on another cut of the crystal, so that change includes rearranging the film from one cut to the other.", "r²SCAN+rVV10": -1.67, "r²SCAN": -1.534, "PBEsol": -1.466, "LDA": -1.838, "one-shot HSE06": -1.345}], "agreement": {"margin": 0.03, "all methods": {"on_each_member's_sign": {"agree": 3, "disagree": 0}, "on_each_pair's_order": {"agree": 2, "disagree": 0, "too_close_to_tell": 1}}, "r²SCAN against r²SCAN+rVV10": {"on_each_member's_sign": {"agree": 3, "disagree": 0}, "on_each_pair's_order": {"agree": 2, "disagree": 0, "too_close_to_tell": 1}, "mean_difference": 0.128, "mean_absolute_difference_as_percent_of_the_mean_size": 7.6, "mean_absolute_difference_in_changes_between_members_as_percent_of_their_mean_size": 20.1}, "PBEsol against r²SCAN+rVV10": {"on_each_member's_sign": {"agree": 3, "disagree": 0}, "on_each_pair's_order": {"agree": 3, "disagree": 0}, "mean_difference": 0.217, "mean_absolute_difference_as_percent_of_the_mean_size": 12.9, "mean_absolute_difference_in_changes_between_members_as_percent_of_their_mean_size": 22.7}, "LDA against r²SCAN+rVV10": {"on_each_member's_sign": {"agree": 3, "disagree": 0}, "on_each_pair's_order": {"agree": 3, "disagree": 0}, "mean_difference": -0.13, "mean_absolute_difference_as_percent_of_the_mean_size": 7.7, "mean_absolute_difference_in_changes_between_members_as_percent_of_their_mean_size": 73.4}, "one-shot HSE06 against r²SCAN+rVV10": {"on_each_member's_sign": {"agree": 3, "disagree": 0}, "on_each_pair's_order": {"agree": 2, "disagree": 0, "too_close_to_tell": 1}, "mean_difference": 0.312, "mean_absolute_difference_as_percent_of_the_mean_size": 18.5, "mean_absolute_difference_in_changes_between_members_as_percent_of_their_mean_size": 46.1}}}, {"quantity": "the mean surface stress, in N/m", "methods_and_checks": ["Single points, in VASP unless another code is named, on r²SCAN+rVV10 structures that the learned potential PET-MAD searched, at 0 K with static nuclei. One-shot HSE06 is HSE06's energy and levels on r²SCAN+rVV10's orbitals, without self-consistency. It hasn't been checked against measurements. A search with twice the effort, from another seed, found a lower form, by over 0.02 J/m², in 3 of 34 films with an ending or moved ions that keep their phase. The largest gain was 0.09 J/m², or 8% of their mean surface energy. The records give the forms so found, but a film with no such start may have missed as much."], "members": [{"member": "HfO2", "note": "The bare film that its change counts from lies on another cut of the crystal, so that change includes rearranging the film from one cut to the other.", "r²SCAN+rVV10": 0.53}, {"member": "ZrO2", "note": "A film that we count as having left this phase is 0.06 J/m² lower in r²SCAN+rVV10. ZrO2's free Pbcn crystal isn't quite a minimum in r²SCAN+rVV10. The bare film that its change counts from lies on another cut of the crystal, so that change includes rearranging the film from one cut to the other. The bare film that its change counts from is only metastable, 0.10 J/m² over one that has left the phase, in r²SCAN+rVV10.", "r²SCAN+rVV10": 2.62}, {"member": "Hf0.5Zr0.5O2", "note": "The bare film that its change counts from lies on another cut of the crystal, so that change includes rearranging the film from one cut to the other.", "r²SCAN+rVV10": 0.77}]}]}